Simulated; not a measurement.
{"formula": "Ag2TaNbO6", "space_group": "P2_12_12", "property": "refractive index and optical absorption", "method": {"name": "r²SCAN by independent particles, moved to HSE06's gap, without excitons, local fields, phonons or spin–orbit coupling", "program": "dft", "known_error": "In our tests on 54 crystals with direct gaps over 1.2 eV, it missed the refractive index measured below the gap by 3% on average, while Abbe numbers were about a quarter too high, and absorption near the edge was often only half the measured."}, "notes": ["The onsets share the error of HSE06's gap. In our tests on 25 oxides of early transition metals to which it gave 2 to 4 eV, HSE06 missed the measured gap, mostly an edge of absorption, by 0.4 eV on average, and was usually too wide.", "Coordinates of k are in the reciprocal axes of the conventional cell.", "The remaining notes are on the crystal's structure and ground state.", "r²SCAN puts Cu's and Ag's filled d levels too high, so such a compound's gap is typically 0.8 to 1.5 eV too narrow, and can close."], "caution": "Some of these results are doubtful; see the notes after them.", "structure": {"cell": {"a": 5.608, "b": 15.649, "c": 5.544}, "sites": [["Ag", "2a", 0, 0, 0.2442], ["Ag", "2b", 0, 0.5, 0.2453], ["Ag", "4c", 0.0201, 0.2503, 0.2418], ["Ta", "4c", 0.0198, 0.375, 0.746], ["Nb", "4c", 0.0206, 0.1251, 0.7461], ["O", "2a", 0, 0, 0.808], ["O", "2b", 0, 0.5, 0.8078], ["O", "4c", 0.0177, 0.7499, 0.6934], ["O", "4c", 0.2115, 0.3897, 0.4644], ["O", "4c", 0.2122, 0.1105, 0.4648], ["O", "4c", 0.2217, 0.6394, 0.0337], ["O", "4c", 0.2214, 0.8601, 0.0353]], "relaxed_in": "r²SCAN", "starting_structure": "a calculated one from the Alexandria database"}, "values": {"refractive_index_at_long_wavelengths": 2.33, "electronic_permittivity": 5.42, "refractive_index_at_589_nm": 2.43, "refractive_index_at_589_nm_by_polarisation": {"along a": 2.39, "along b": 2.45, "along c": 2.44}, "birefringence_at_long_wavelengths": 0.045, "birefringence_at_589_nm": 0.057, "abbe_number": 17, "onset_of_direct_absorption_at_1_per_μm_eV": 3.27, "onset_above_band_gap_eV": 0.08, "onset_of_direct_absorption_at_10_per_μm_eV": 3.77, "direct_absorption_at_589_nm_per_μm": 0, "efficiency_of_an_ideal_solar_cell_0.5_μm_thick_by_direct_absorption_percent": 2.3}, "ground_state": {"method": "r²SCAN", "program": "dft", "energy_above_hull_meV_per_atom": 10, "magnetic_order": "none"}, "notes_on_the_results": {"notes": ["Every transition is moved up by 1.09 eV, which makes the least direct gap 3.24 eV, as in HSE06. The band gap in HSE06 is 3.20 eV, and without phonons nothing is absorbed between the two.", "The transition across r²SCAN's least direct gap, at a point near k = (0.48, 0, 0.5), is weak: its Kane energy 2|p|²/m is 0.44 eV, as a mean over polarisations (0.65 along a, 0.00 along b and 0.66 along c). Several states lie at each end, and the Kane energy is summed over those at one end. The first transition at that point whose mean Kane energy is 1 eV or more lies 1.74 eV higher.", "Some polarisation reaches 1 per μm at 3.25 eV, and at 3.34 eV all of them do, a spread of 0.09 eV. By axis, it is first reached at 3.25 eV along a, 3.34 eV along b and 3.26 eV along c.", "Up to 10 eV, the mean ε₂, smoothed by 0.1 eV, has a peak of 6.2 at 6.3 eV.", "Sunlight (AM1.5G) offers 1.1 mA/cm² above the band gap of 3.20 eV, of which a film 500 nm thick on a mirror, with no reflection at its front, absorbs 0.9. With only the radiative loss of a perfect absorber with that gap, a film's efficiency would be 2.3%.", "Spin–orbit coupling, which is left out, narrows the least direct gap by 0.09 eV, and may move the onsets by as much.", "The remaining notes are on the crystal's structure and ground state.", "Learned potentials relaxed some other structures of this formula and put them higher, and DFT didn't calculate them, so one may still be lower."]}, "run_times": {"this_property": ["HSE06 single point with band energies (40 atoms, 18 k-points, bands at 11 k-points): 65 s on 16 vCPUs (AMD EPYC).", "r²SCAN single point with independent-particle optics (40 atoms, 32 k-points, 16-point k-mesh for the optics, 349 bands, k·p interpolation between the k-points): 6.3 min on 4 vCPUs (Intel Xeon).", "r²SCAN single point with independent-particle optics (40 atoms, 32 k-points, 1 k-point for the optics, 95 empty bands): 3.2 min on 4 vCPUs (Intel Xeon).", "Together these used 55 vCPU-minutes."]}}